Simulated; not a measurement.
{"formula": "Ca5In2Sb6", "space_group": "Pbam", "property": "dielectric response", "method": {"name": "r²SCAN perturbation theory for the field, and r²SCAN+rVV10 finite displacements for the vibrations, at 0 K", "program": "dft", "known_error": "In our tests against measurements, in r²SCAN, electronic permittivities of main-group and closed-shell compounds were typically 4% too high (65 crystals), and static ones under 20 were 4% off (85, mostly measured at room temperature)."}, "notes": ["In our tests on crystals that have gaps under 1.5 eV and no Pb or Bi, the electronic permittivity was up to 40% off.", "The indices and the reflectance, at normal incidence, hold well below the gap and above the vibrations, and the polarisability is by Clausius and Mossotti's relation. A single permittivity is a mean over directions, and the single index and the reflectance follow from the mean electronic permittivity. The principal indices are listed lowest first, and the birefringence is their spread.", "Tensors have x along a and y in the plane of a and b, and a Born tensor is that of the atom at its site's listed position, with a row for each direction of the field. An element's sites are numbered in the structure's order.", "The listed frequencies are harmonic, at Γ and transverse, with each degenerate set given once. Stability away from Γ wasn't calculated.", "The values leave out spin–orbit coupling."], "caution": "Some of these results are doubtful; see the notes after them.", "structure": {"cell": {"a": 12.085, "b": 14.233, "c": 4.564}, "sites": [["Ca", "2a", 0, 0, 0], ["Ca", "4g", 0.0904, 0.2478, 0], ["Ca", "4g", 0.1772, 0.5148, 0], ["In", "4h", 0.1634, 0.7135, 0.5], ["Sb", "4g", 0.1625, 0.8295, 0], ["Sb", "4h", 0.037, 0.4044, 0.5], ["Sb", "4h", 0.1504, 0.093, 0.5]], "relaxed_in": "r²SCAN+rVV10", "starting_structure": "a calculated one from the Materials Project"}, "values": {"static_permittivity": 19.6, "electronic_permittivity": 12.9, "ionic_permittivity": 6.7, "refractive_index": 3.59, "principal_refractive_indices": [3.457, 3.488, 3.825], "birefringence": 0.367, "reflectance_below_the_gap": 0.319, "electronic_polarisability_Å3_per_formula_unit": 74.9, "static_permittivity_tensor": [[18.8, 0, 0], [0, 22.8, 0], [0, 0, 17.2]], "electronic_permittivity_tensor": [[12.0, 0, 0], [0, 14.6, 0], [0, 0, 12.2]], "born_charges_e": [{"site": "Ca1", "mean": 2.59, "tensor": [[2.69, 0.48, 0], [0.05, 2.99, 0], [0, 0, 2.1]]}, {"site": "Ca2", "mean": 2.2, "tensor": [[2.44, -0.57, 0], [-0.73, 2.08, 0], [0, 0, 2.07]]}, {"site": "Ca3", "mean": 2.44, "tensor": [[2.33, 0.22, 0], [0.02, 2.48, 0], [0, 0, 2.51]]}, {"site": "In", "mean": 2.0, "tensor": [[2.05, -0.14, 0], [0.24, 1.81, 0], [0, 0, 2.15]]}, {"site": "Sb1", "mean": -2.54, "tensor": [[-2.83, -0.04, 0], [-0.26, -2.51, 0], [0, 0, -2.27]]}, {"site": "Sb2", "mean": -2.06, "tensor": [[-2.04, -0.43, 0], [-0.69, -1.92, 0], [0, 0, -2.22]]}, {"site": "Sb3", "mean": -3.34, "tensor": [[-3.29, -0.1, 0], [0.06, -3.43, 0], [0, 0, -3.29]]}], "infrared_active_frequencies_cm-1": [48, 49, 56, 58, 64, 67, 74, 75, 77, 93, 112, 113, 114, 121, 133, 135, 136, 142, 142, 153, 154, 158, 164, 171, 171, 175, 182, 190, 204, 215, 219, 222], "permittivity_that_each_adds": [0.02, 0.01, 0.02, 0.11, 0.19, 0.3, 0.0, 0.0, 0.02, 0.01, 0.04, 0.14, 0.03, 0.68, 0.27, 0.1, 0.03, 0.5, 0.07, 0.78, 0.6, 0.66, 1.56, 0.01, 0.0, 0.14, 0.0, 0.24, 0.11, 0.06, 0.0, 0.01], "other_optical_frequencies_cm-1": [34, 38, 43, 46, 46, 48, 57, 57, 59, 60, 68, 69, 70, 81, 85, 95, 96, 112, 119, 124, 129, 133, 137, 138, 144, 147, 148, 150, 152, 155, 160, 161, 163, 164, 170, 171, 172, 174, 178, 180, 191, 203, 204], "highest_polar_longitudinal_frequency_cm-1": 223}, "ground_state": {"method": "r²SCAN+rVV10", "program": "dft", "energy_above_hull_meV_per_atom": 0, "magnetic_order": "none"}, "notes_on_the_results": {"notes": ["The least direct gap is only 0.37 eV in r²SCAN+rVV10, whose gaps are usually too narrow, so the electronic permittivity and the figures that grow with it may be too large. In our tests r²SCAN's ε∞ was 7% above measurement in GaAs, but 29% in Cu₂O, whose band edge has d states.", "Of the 6.70 that the ions add to the mean permittivity, 1.56 comes from the vibration at 164 cm⁻¹ (kinetic energy 64% Ca and 32% Sb), 0.78 from that at 153 cm⁻¹ (38% Ca, 34% Sb and 28% In) and 0.68 from that at 121 cm⁻¹ (48% Sb and 48% Ca). The lowest vibration that adds 0.1 or more is at 58 cm⁻¹ (78% Sb and 13% In), and adds 0.11. The polar vibrations' mean frequency, weighted by what each adds and taken over inverse squares, is 125 cm⁻¹.", "The lowest optical vibration's kinetic energy is 71% Sb, 17% Ca and 12% In, and the highest one's 88% Ca and 12% Sb.", "The structure's symmetry forbids piezoelectricity.", "The remaining notes are on the crystal's structure and ground state.", "The ground state's band edges weren't searched for again with spin–orbit coupling, so its gap with that may be too wide.", "In r²SCAN+rVV10, a gap as narrow as this crystal's is often half the real one, or less."]}, "run_times": {"this_property": ["r²SCAN+rVV10 finite-difference Γ-point phonons with their ground state (26 atoms, 60 k-points): 11 min on 16 vCPUs (Intel Xeon 6975P-C).", "r²SCAN DFPT permittivity and Born charges with their ground state (26 atoms, 60 k-points, 240-point k-mesh for the density and further k-points of its own for the field's response): 5.3 min on 16 vCPUs (AMD EPYC).", "Together these used 4.4 vCPU-hours."]}}